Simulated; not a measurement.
{"formula": "Sr3Sn4Bi", "space_group": "I4/mcm", "property": "orbital make-up of the electronic states", "method": {"name": "r²SCAN, with Löwdin's projections of the states", "program": "our DFT code", "known_error": "In our tests on 61 crystals, our DFT code and VASP agreed within 0.05 eV on a centre and 1 point on a share nine times in ten, but another choice of orbitals often changes a share by 10 to 60% of itself, and typically moves a centre by 0.1 eV, or by 0.3 for an early metal's d and 0.7 for a metal's p."}, "notes": ["Our DFT code projects the states on free atoms' orbitals, made orthogonal by Löwdin's method, and our own script averages over energy, so counts and shares are approximate.", "A shell's centre is the mean energy of the middle 80% of its filled states, over all its element's atoms, and its marks are the means around their 10% and 90% points. Its count includes its share of the bonds, so a formally empty shell has one too.", "Energies are from the Fermi level, and states are counted down to −17 eV. A shell may have gaps between its marks, so its centre is a mean and needn't be a level. Weight in a distant band can pull a mark far out, and the centre too.", "Densities of states are of both spins, and are converged to about 5%, except beside narrow peaks and in dips. Those at the Fermi level are averaged over about 0.1 eV, so beside a steep edge they take in its tail.", "The rest of the states lies in shells that aren't named, such as most elements' outer s, or in no orbital, as between the atoms. Most metals' empty p shells aren't projected on, so their neighbours' counts and shares take in part of that weight.", "The empty d shell of Sr is projected on for the shares, and not for the counts.", "The d shell of Sr is wide enough to take in part of the neighbours' states, so its weight at the Fermi level can be too high.", "These states are calculated without spin–orbit coupling, which would split Bi 6p and Sn 5p."], "values": {"filled_shells": {"Sn 5s": {"electrons_per_atom": 1.6, "centre_eV": -6.89, "lower_mark_eV": -9.4, "upper_mark_eV": -3.1}, "Sn 5p": {"electrons_per_atom": 3.0, "centre_eV": null, "lower_mark_eV": null, "upper_mark_eV": -0.5}, "Bi 6s": {"electrons_per_atom": 1.8, "centre_eV": -10.02, "lower_mark_eV": -10.2, "upper_mark_eV": -9.0}, "Bi 6p": {"electrons_per_atom": 4.5, "centre_eV": -1.18, "lower_mark_eV": -2.6, "upper_mark_eV": -0.2}}, "states_at_the_fermi_level_per_eV_per_atom": 0.54, "mean_states_per_eV_per_atom_in_ranges_from_the_fermi_level": {"−1.5 to 0 eV": 0.68, "−0.3 to 0 eV": 0.7, "0 to 0.3 eV": 0.36, "0 to 1.5 eV": 0.26}, "shares_at_the_fermi_level_percent": {"Sn 5p": 37, "Bi 6p": 34, "Sr 4d": 20, "Sn 5s": 5, "the rest": 4}, "states_at_the_fermi_level_per_eV_per_atom_of_its_element": {"Sr 4d": 0.29, "Sn 5s": 0.057, "Sn 5p": 0.41, "Bi 6s": 0.005, "Bi 6p": 1.47}}, "structure": {"cell": {"a": 8.999, "c": 12.874}, "sites": [["Sr", "4a", 0, 0, 0.25], ["Sr", "8h", 0.1644, 0.6644, 0], ["Sn", "16l", 0.1437, 0.6437, 0.3073], ["Bi", "4c", 0, 0, 0]], "relaxed_in": "r²SCAN", "starting_structure": "a calculated one from the Materials Project"}, "ground_state": {"method": "r²SCAN", "program": "our DFT code", "energy_above_hull_meV_per_atom": 13, "magnetic_order": "none"}, "notes_on_the_results": {"notes": ["Part of Sn 5p lies far down, among the s bands, which pull its lower mark down to −6.0 eV, and can pull its centre too, which comes out at −2.14 eV, so neither is given as a value.", "Within 1.5 eV of the Fermi level the density of states, per eV and atom and averaged over about 0.1 eV, is highest (0.94) at −1.30 eV. It stays above half of that from −2.73 to +0.08 eV, which reaches beyond those 1.5 eV. Within 1.5 eV of the Fermi level it is lowest (0.042) at +0.55 eV."]}, "run_times": {"this_property": ["Our DFT code, r²SCAN single point with density of states, 2 runs (16 atoms, 6×6×6 k-mesh, 10×10×10 k-mesh for the density of states): 60 to 61 s each on 16 vCPUs (AMD EPYC).", "Of these, the runs added for the analysis of the shells (methods run: r²SCAN) used 16 vCPU-minutes.", "Of these, the runs added for the analysis of the Fermi level (methods run: r²SCAN) used 16 vCPU-minutes.", "A calculation may also rest on runs that weren't added for it."]}}